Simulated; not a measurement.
{"title": "Later ligand exchange, on amorphous SiO₂ with 4.1 OH per nm²: first SbCl₃ binds at O–H and loses Cl as HCl; and in this step the grafted group loses Cl as HCl to another O–H", "sort": "later ligand exchange", "process": "Steps of this sort occur in a precursor's half-cycle of atomic layer deposition. These molecules and this surface are one of many combinations that were calculated for comparison, and need not be a working process.", "equation": "O–H* + O–SbCl₂* → (O)₂SbCl* + HCl", "notation": "A star marks what is bound to the surface. The atoms before a grafted atom count the surface's hydrogens that its ligands have taken, and it may be bonded to more.", "surface": "amorphous SiO₂ with 4.1 OH per nm², carrying the product of O–H* + SbCl₃ → O–SbCl₂* + HCl. Its Sb atom is bonded to one O of the face's own", "molecules": ["SbCl₃, antimony trichloride", "HCl, hydrogen chloride"], "series": [{"series": "on amorphous SiO₂ with 4.1 OH per nm²: first MCl₃ binds at O–H and loses Cl as HCl; and in this step the grafted group loses Cl as HCl to another O–H", "what_changes": "the central atom M", "here": "Sb"}, {"series": "on amorphous SiO₂ with 4.1 OH per nm²: first SbL₃ binds at O–H and loses L as HL; and in this step the grafted group loses L as HL to another O–H", "what_changes": "the ligand L", "here": "Cl"}], "method": {"slab": "The slab was cut from a glass that the learned potential PET-MAD-S 1.6 quenched from the melt, and that r²SCAN+rVV10 relaxed to zero stress. Its lower part is held, and the cut bonds there are capped with H or OH. That potential chose which silanols to condense, and annealed the top, and r²SCAN+rVV10 then chose among several forms. This is one patch of 1.5 nm² of one glass, whose sites differ from each other and from other patches'. It has strained small rings, and hollows about 5 Å deep. The first exchange was kept to silanols with another Si's within 3.2 Å, so that a second is in reach. For this record DFT relaxed all but the 34 held atoms of the slab's 103 (Si₂₉SbH₁₁O₆₀Cl₂), in a periodic cell of 12.05 by 12.04 Å at 91° (1.45 nm²) that is 25 Å high.", "dft": "Plane-wave PAW DFT in our DFT code, with a cutoff of 540 eV (around which the plane waves fade out), the Γ point alone, Gaussian smearing of 0.01 eV and a dipole correction. Each gas is one molecule in a box, at the same cutoff. Structures were converged on r²SCAN+rVV10's own forces, to 0.03 eV/Å unless a doubt says otherwise, by our optimiser, in which a learned potential only chooses the next point. Each energy is then a single point with a search for lower electronic states, magnetic ones included. The values in HSE06-D3(BJ), rev-vdW-DF2, RPBE and ωB97M-V are such single points on r²SCAN+rVV10's structures, and not those methods' own minima or saddles. RPBE has no dispersion term, so can put a state that dispersion binds, as it does a large adsorbed molecule, far too high. The values on a finer k-mesh are single points on the same structures. VASP 6.6.1 repeated r²SCAN+rVV10's single points, with its own PAW datasets and a cutoff of 600 eV.", "search": "Paths were searched with the potential PET-MAD (PET-MAD-S 1.6, learned from r²SCAN without spin), with D3(BJ) added. From 4 choices of reacting atoms it relaxed 222 poses with the bonds half made, tried to climb from 32 of them to saddles, and drove the bonds from 20 other starts, and found 40 paths, repeats included. A second learned potential made 158 further searches for saddles. 5 of the lowest paths were then tried in DFT. The record gives one that runs downhill from the gas if there is one, and otherwise the lowest, preferring those without side reactions. Each saddle has a negative curvature in DFT, and was followed down on both sides. A lower path, or another reaction altogether, may exist.", "clusters": "A value “on a cluster” is the slab's in ωB97M-V, plus the named method's less ωB97M-V's on H5Cl2O2SbSi, which is cut from each structure around the reacting atoms, with H on its 4 cut bonds. A gas is its own cluster. Those runs are our DFT code's, all-electron and scalar-relativistic, with the functionals in x2c-TZVPPall with added diffuse functions, and with no counterpoise correction. CCSD(T) is on restricted Hartree–Fock orbitals, with a frozen core and frozen natural orbitals, in x2c-TZVPPall, and MP2 adds the step to x2c-QZVPPall with diffuse functions, without extrapolating. Whatever the cluster leaves out, such as most of a molecule's binding by dispersion, stays the hybrid's. As a test of the cut, the change from r²SCAN+rVV10 to ωB97M-V in the barrier differs by 0.02 eV between cluster and slab, or 2% of that value.", "zero_point_terms": "They are harmonic, from the vibrations of 7 atoms at and around the reacting bonds, with all the others held. Each is for r²SCAN+rVV10's own states, and needn't suit a method whose value is between others.", "warnings": "The optimiser's points go through the program's interface for dynamics, which can warn of a trajectory's energy whenever the search jumps to an unrelated structure. A real change of electronic state at a given structure shows against its single point, and is then listed as a doubt."}, "known_errors": ["This sort of step missed our check against measurements. Against 4 measured apparent activation energies, of silanes with silica's OH and of water with Al–CH₃, with zero-point terms added, r²SCAN+rVV10 was off by 0.27 eV on average (31% of their mean size), and too low in 2. On the same structures the error was 0.26 eV (30%) in HSE06-D3(BJ), 0.28 eV (33%) in rev-vdW-DF2, 0.48 eV (56%) in RPBE. Of 5 differences over 0.3 eV between those cases, r²SCAN+rVV10 had the right sign in 3, and was off by 0.45 eV (55%) on average. One reference was measured in supercritical CO₂, and one is our slope through two measured rates. No barrier of a metal precursor, or on a nitride, was checked. As a rough test of energies, one molecule's ligand exchanges in r²SCAN+rVV10 released this share of a whole cycle's measured heat, which includes the film's condensation: 72% for Al₂O₃.", "In 97 random steps of this kind, searched with one potential, a second search with twice the tries found a path more than 0.1 eV lower, or one with no barrier, in 16, where barriers averaged 0.9 eV. Three slower ones hadn't ended, and neither search can find a mechanism that wasn't among its routes.", "On our structures, mostly of non-metals, VASP's single points repeated 133 of r²SCAN+rVV10's barriers to 0.008 eV on average (1% of their mean size), and 159 reaction energies to 0.012 eV (1%). A finer k-mesh moved such values by under 0.01 eV on average (under 1%), and by 0.17 eV at most.", "Energies are electronic ones, extrapolated to no smearing, with no zero-point, thermal or entropy terms and no spin–orbit coupling. They hold for this slab and coverage, and the slab's size wasn't varied for this case."], "reacting_bonds": {"site_and_mechanism": "at an OH bonded to one Si, with that group's own hydrogen", "bonds_to_form": ["H97–Cl103", "Sb101–O96"], "bonds_to_break": ["O96–H97"], "bonds_free_to_break_or_stay": ["Sb101–Cl103"]}, "outcome": "Two saddles were found on the path.", "values": [{"quantity": "barrier", "definition": "The energy of saddle 1 less that of the surface before the step. It's the path's largest rise from a minimum to a later saddle. The path itself starts 0.06 eV above the latter, and no barrier between those two was calculated. In CCSD(T) on a cluster, HSE06-D3(BJ), rev-vdW-DF2, RPBE and ωB97M-V, another of the path's saddles or minima gives a larger value, which is the one given.", "eV": {"r²SCAN+rVV10": 0.82, "CCSD(T) on a cluster": 0.95, "HSE06-D3(BJ)": 0.93, "rev-vdW-DF2": 0.83, "RPBE": 0.96, "ωB97M-V": 0.93, "r²SCAN+rVV10 on a finer k-mesh": 0.82, "r²SCAN+rVV10 in VASP": 0.83}, "agreement": "The slab's 4 methods with dispersion span 0.11 eV, or 13% of r²SCAN+rVV10's value.", "zero_point_term_to_add_eV": {"r²SCAN+rVV10": -0.01}}, {"quantity": "reverse barrier", "definition": "The energy of saddle 1 less that of the path's end. It's the largest such rise on the way back from the path's end. In CCSD(T) on a cluster, HSE06-D3(BJ), rev-vdW-DF2, RPBE and ωB97M-V, another of the path's saddles or minima gives a larger value, which is the one given.", "eV": {"r²SCAN+rVV10": 0.45, "CCSD(T) on a cluster": 0.65, "HSE06-D3(BJ)": 0.52, "rev-vdW-DF2": 0.44, "RPBE": 0.49, "ωB97M-V": 0.61, "r²SCAN+rVV10 on a finer k-mesh": 0.45, "r²SCAN+rVV10 in VASP": 0.46}, "agreement": "The slab's 4 methods with dispersion span 0.17 eV, or 38% of r²SCAN+rVV10's value.", "zero_point_term_to_add_eV": {"r²SCAN+rVV10": 0.08}}, {"quantity": "reaction energy", "definition": "The energy of the products apart less that of the surface before the step. It's negative where the step releases energy. The surface after was relaxed from this path's end, and may not be in its lowest form.", "eV": {"r²SCAN+rVV10": 0.81, "CCSD(T) on a cluster": 0.71, "HSE06-D3(BJ)": 0.87, "rev-vdW-DF2": 0.8, "RPBE": 0.59, "ωB97M-V": 0.73, "r²SCAN+rVV10 on a finer k-mesh": 0.81, "r²SCAN+rVV10 in VASP": 0.82}, "agreement": "The slab's 4 methods with dispersion agree on the sign, and span 0.14 eV, or 17% of r²SCAN+rVV10's value. RPBE, without dispersion, has the same sign as r²SCAN+rVV10.", "zero_point_term_to_add_eV": {"r²SCAN+rVV10": -0.14}}, {"quantity": "reaction energy before anything leaves", "definition": "The energy of the path's end less that of the surface before the step.", "eV": {"r²SCAN+rVV10": 0.37, "CCSD(T) on a cluster": 0.3, "HSE06-D3(BJ)": 0.41, "rev-vdW-DF2": 0.39, "RPBE": 0.47, "ωB97M-V": 0.32, "r²SCAN+rVV10 on a finer k-mesh": 0.37, "r²SCAN+rVV10 in VASP": 0.37}, "agreement": "The slab's 4 methods with dispersion agree on the sign, and span 0.09 eV, or 24% of r²SCAN+rVV10's value. RPBE, without dispersion, has the same sign as r²SCAN+rVV10.", "zero_point_term_to_add_eV": {"r²SCAN+rVV10": -0.09}}, {"quantity": "desorption energy of what leaves", "definition": "The energy of the products apart less that of the path's end. It includes the surface's relaxation afterwards, and no barrier to it was searched for.", "eV": {"r²SCAN+rVV10": 0.44, "CCSD(T) on a cluster": 0.4, "HSE06-D3(BJ)": 0.46, "rev-vdW-DF2": 0.41, "RPBE": 0.12, "ωB97M-V": 0.41, "r²SCAN+rVV10 on a finer k-mesh": 0.44, "r²SCAN+rVV10 in VASP": 0.44}, "agreement": "The slab's 4 methods with dispersion agree on the sign, and span 0.05 eV, or 11% of r²SCAN+rVV10's value. RPBE, without dispersion, has the same sign as r²SCAN+rVV10.", "zero_point_term_to_add_eV": {"r²SCAN+rVV10": -0.06}}], "rate_constants": {"about": "log₁₀ of rates in s⁻¹ over one saddle at one site, by harmonic transition-state theory. Each takes its method's energies, and r²SCAN+rVV10's quantum vibrations of the atoms that the zero-point terms cover, with those under 50 cm⁻¹ raised to that. The spread is that of the methods with dispersion. It isn't the whole error, since tunnelling, other paths, anharmonic motion and the other atoms' entropy are left out. None is given where a barrier is too low for the theory, or from a molecule that the method binds by under 3kT. They haven't been checked against measurements, and aren't rates of growth or etching.", "tables": [{"of": "From the surface before the step over saddle 1. In CCSD(T) on a cluster, HSE06-D3(BJ), rev-vdW-DF2, RPBE and ωB97M-V another saddle or minimum gives a larger rise, so there the step is probably slower.", "rates": [{"celsius": 100, "log10_per_second": {"r²SCAN+rVV10": 1.0, "CCSD(T) on a cluster": -0.2, "HSE06-D3(BJ)": 0.0, "rev-vdW-DF2": 1.4, "RPBE": 1.1, "ωB97M-V": 0.7}, "spread_in_decades": 1.6}, {"celsius": 200, "log10_per_second": {"r²SCAN+rVV10": 3.3, "CCSD(T) on a cluster": 2.4, "HSE06-D3(BJ)": 2.6, "rev-vdW-DF2": 3.6, "RPBE": 3.4, "ωB97M-V": 3.0}, "spread_in_decades": 1.2}, {"celsius": 300, "log10_per_second": {"r²SCAN+rVV10": 4.8, "CCSD(T) on a cluster": 4.0, "HSE06-D3(BJ)": 4.2, "rev-vdW-DF2": 5.1, "RPBE": 4.9, "ωB97M-V": 4.6}, "spread_in_decades": 1.1}, {"celsius": 400, "log10_per_second": {"r²SCAN+rVV10": 5.9, "CCSD(T) on a cluster": 5.2, "HSE06-D3(BJ)": 5.4, "rev-vdW-DF2": 6.1, "RPBE": 6.0, "ωB97M-V": 5.7}, "spread_in_decades": 0.9}]}, {"of": "Backwards from the path's end over saddle 1. The molecule can desorb instead, so this doesn't rank gases by how readily they react. In CCSD(T) on a cluster, HSE06-D3(BJ), rev-vdW-DF2, RPBE and ωB97M-V another saddle or minimum gives a larger rise, so there the step is probably slower.", "rates": [{"celsius": 100, "log10_per_second": {"r²SCAN+rVV10": 4.7, "CCSD(T) on a cluster": 2.6, "HSE06-D3(BJ)": 4.3, "rev-vdW-DF2": 5.3, "RPBE": null, "ωB97M-V": 3.6}, "spread_in_decades": 2.7}, {"celsius": 200, "log10_per_second": {"r²SCAN+rVV10": 6.2, "CCSD(T) on a cluster": 4.5, "HSE06-D3(BJ)": 5.9, "rev-vdW-DF2": 6.6, "RPBE": null, "ωB97M-V": 5.4}, "spread_in_decades": 2.1}, {"celsius": 300, "log10_per_second": {"r²SCAN+rVV10": 7.2, "CCSD(T) on a cluster": 5.8, "HSE06-D3(BJ)": 6.9, "rev-vdW-DF2": 7.5, "RPBE": null, "ωB97M-V": 6.5}, "spread_in_decades": 1.7}, {"celsius": 400, "log10_per_second": {"r²SCAN+rVV10": 7.8, "CCSD(T) on a cluster": 6.7, "HSE06-D3(BJ)": 7.6, "rev-vdW-DF2": 8.2, "RPBE": null, "ωB97M-V": 7.3}, "spread_in_decades": 1.5}]}]}, "notes": ["A separate search over sites and conformers found no product of this equation alone that lies more than 0.05 eV below this path's."], "states": {"about": "All of these are r²SCAN+rVV10's, unless a key names another method. An atom's number is its place in the cell, and a bonded neighbour is any atom within about 1.3 times the sum of the covalent radii, which at a saddle can be a mere contact. Energies count from the surface before the step, with any arriving gas far away. An imaginary wavenumber is from DFT's curvature along a direction that the optimiser's model gave, so its size is a lower limit. Stiff vibrations are the harmonic ones above 1300 cm⁻¹, of the atoms around the reacting bonds alone. A slab's gap and edges are those of the whole thin slab at its k-points, surface states and underside included, so they aren't the material's own. Where a molecule has no bound empty level, its LUMO is a state of its box. The dipole is the whole cell's, and is positive where its positive end is on top.", "in_order": [{"state": "the surface before the step", "is": "a minimum", "energy_eV": 0.0, "lengths_Å": {"H97–Cl103": 4.64, "Sb101–O96": 4.4, "O96–H97": 0.97, "Sb101–Cl103": 2.33}, "stiff_vibrations_per_cm": [3679], "bonded_neighbours_Å": {"O96": "H97 0.97, Si72 1.63", "H97": "O96 0.97", "Sb101": "O100 1.96, Cl103 2.33, Cl102 2.36", "Cl103": "Sb101 2.33"}, "bader_charges_e": {"O96": -1.45, "H97": 0.63, "Sb101": 1.77, "Cl103": -0.52}, "gap_eV": {"r²SCAN+rVV10": 4.87, "HSE06-D3(BJ)": 5.91}, "band_edges_from_the_vacuum_eV": {"r²SCAN+rVV10": {"highest_filled": -7.86, "lowest_empty": -2.98}, "HSE06-D3(BJ)": {"highest_filled": -8.64, "lowest_empty": -2.73}}, "dipole_e_Å": -0.22}, {"state": "the path's start", "is": "a minimum", "energy_eV": 0.06, "lengths_Å": {"H97–Cl103": 2.35, "Sb101–O96": 3.12, "O96–H97": 0.97, "Sb101–Cl103": 2.39}}, {"state": "saddle 1", "is": "a saddle", "energy_eV": 0.82, "lengths_Å": {"H97–Cl103": 2.1, "Sb101–O96": 2.4, "O96–H97": 0.98, "Sb101–Cl103": 2.56}, "angles_deg": {"O96–H97–Cl103": 129, "Sb101–Cl103–H97": 68, "H97–O96–Sb101": 93, "Cl103–Sb101–O96": 69}, "imaginary_wavenumber_per_cm": 40, "stiff_vibrations_per_cm": [3430], "bonded_neighbours_Å": {"O96": "H97 0.98, Si72 1.65, Sb101 2.40", "H97": "O96 0.98", "Sb101": "O100 2.00, O96 2.40, Cl102 2.35, Cl103 2.56", "Cl103": "Sb101 2.56"}, "bader_charges_e": {"O96": -1.44, "H97": 0.63, "Sb101": 1.84, "Cl103": -0.62}, "gap_eV": {"r²SCAN+rVV10": 4.38, "HSE06-D3(BJ)": 5.09}, "dipole_e_Å": -0.76}, {"state": "intermediate 1", "is": "a minimum", "energy_eV": 0.74, "lengths_Å": {"H97–Cl103": 2.04, "Sb101–O96": 2.2, "O96–H97": 1.0, "Sb101–Cl103": 2.7}}, {"state": "saddle 2", "is": "a saddle", "energy_eV": 0.82, "lengths_Å": {"H97–Cl103": 1.59, "Sb101–O96": 2.08, "O96–H97": 1.17, "Sb101–Cl103": 3.15}, "angles_deg": {"O96–H97–Cl103": 156, "Sb101–Cl103–H97": 50, "H97–O96–Sb101": 95, "Cl103–Sb101–O96": 58}, "imaginary_wavenumber_per_cm": 186, "stiff_vibrations_per_cm": [1394], "bonded_neighbours_Å": {"O96": "H97 1.17, Si72 1.66, Sb101 2.08", "H97": "O96 1.17, Cl103 1.59", "Sb101": "O100 1.97, O96 2.08, Cl102 2.34", "Cl103": "H97 1.59"}, "bader_charges_e": {"O96": -1.44, "H97": 0.56, "Sb101": 1.92, "Cl103": -0.63}, "gap_eV": {"r²SCAN+rVV10": 4.93, "HSE06-D3(BJ)": 5.72}, "dipole_e_Å": -0.65}, {"state": "the path's end", "is": "a minimum", "energy_eV": 0.37, "lengths_Å": {"H97–Cl103": 1.32, "Sb101–O96": 1.96, "O96–H97": 2.92, "Sb101–Cl103": 4.75}, "stiff_vibrations_per_cm": [2474], "bonded_neighbours_Å": {"O96": "Si72 1.60, Sb101 1.96", "H97": "Cl103 1.32", "Sb101": "O96 1.96, O100 1.97, Cl102 2.36", "Cl103": "H97 1.32"}, "bader_charges_e": {"O96": -1.5, "H97": 0.4, "Sb101": 1.93, "Cl103": -0.41}, "gap_eV": {"r²SCAN+rVV10": 5.51, "HSE06-D3(BJ)": 6.32}, "dipole_e_Å": -0.62}, {"state": "the surface after the step", "is": "a minimum", "lengths_Å": {"Sb101–O96": 1.98}, "bonded_neighbours_Å": {"O96": "Si72 1.62, Sb101 1.98", "Sb101": "O100 1.95, O96 1.98, Cl102 2.35"}, "bader_charges_e": {"O96": -1.5, "Sb101": 1.92}, "gap_eV": {"r²SCAN+rVV10": 5.61, "HSE06-D3(BJ)": 6.42}, "band_edges_from_the_vacuum_eV": {"r²SCAN+rVV10": {"highest_filled": -8.04, "lowest_empty": -2.43}, "HSE06-D3(BJ)": {"highest_filled": -8.59, "lowest_empty": -2.17}}, "dipole_e_Å": -0.52}, {"state": "the leaving gas", "is": "a molecule of HCl", "lengths_Å": {"H97–Cl103": 1.28}, "stiff_vibrations_per_cm": [2972], "bonded_neighbours_Å": {"H97": "Cl103 1.28", "Cl103": "H97 1.28"}, "bader_charges_e": {"H97": 0.29, "Cl103": -0.29}, "homo_lumo_gap_eV": {"r²SCAN+rVV10": 7.77, "HSE06-D3(BJ)": 8.29}}]}, "structures": {"about": "Positions in Å of the reacting groups and the atoms that hold them, with the vacuum along +z. The slab is periodic in its plane, so two bonded atoms may be printed a cell apart. The minima and saddles are r²SCAN+rVV10's.", "the path's start": "Si72 8.20 6.58 14.75; O96 8.07 5.28 15.74; H97 8.11 5.54 16.67; O100 11.41 5.26 15.77; Sb101 10.61 3.86 16.87; Cl102 12.57 3.46 18.08; Cl103 9.63 5.35 18.46", "saddle 1": "Si72 8.24 6.61 14.70; O96 8.31 5.29 15.70; H97 7.62 5.29 16.40; O100 11.06 5.27 15.72; Sb101 9.98 4.42 17.18; Cl102 10.95 5.97 18.67; Cl103 7.79 4.81 18.44", "saddle 2": "Si72 8.22 6.66 14.71; O96 8.23 5.37 15.74; H97 7.35 5.25 16.51; O100 11.06 5.30 15.78; Sb101 9.70 4.77 17.09; Cl102 9.76 6.84 18.20; Cl103 6.64 4.81 17.86", "the path's end": "Si72 8.33 6.30 14.65; O96 8.53 4.88 15.36; H97 5.95 6.03 16.09; O100 11.27 5.33 15.86; Sb101 9.87 4.16 16.60; Cl102 9.26 5.59 18.37; Cl103 5.19 5.03 16.48"}, "run_times": ["search for the lowest product with the learned potential PET-MAD and D3(BJ), 2 runs (103 to 105 atoms): 347 to 566 s each on 16 vCPUs (AMD EPYC, Intel Xeon).", "first guesses at the step's saddles with the learned potential PET-MAD and D3(BJ), 2 runs (103 to 105 atoms): 278 to 430 s each on 16 vCPUs (AMD EPYC, Intel Xeon).", "relaxations with a learned potential, and not DFT, 2 runs (101 to 103 atoms): 16 to 43 s each on one shared H100.", "checks of the proposed structures with the learned potential PET-MAD and D3(BJ), 3 runs (103 to 105 atoms): 39 to 121 s each on 8 vCPUs (AMD EPYC).", "r²SCAN+rVV10 relaxation in our DFT code, with the learned potential PET-MAD choosing the steps, 11 runs (101 to 103 atoms): 40 to 176 s each on 16 vCPUs (AMD EPYC, Intel Xeon).", "r²SCAN+rVV10 single point in our DFT code, with a search for lower electronic states, 17 runs (101 to 103 atoms): 40 to 177 s each on 16 vCPUs (AMD EPYC, AMD EPYC 9755, Intel Xeon, Intel Xeon 6975P-C).", "r²SCAN+rVV10 relaxation of a molecule in our DFT code, with the learned potential PET-MAD choosing the steps, 2 runs (2 to 4 atoms): 19 to 45 s each on 8 vCPUs (AMD EPYC, Intel Xeon).", "r²SCAN+rVV10 single point of a molecule in our DFT code, with a search for lower electronic states, 3 runs (2 to 4 atoms): 18 to 26 s each on 8 vCPUs (AMD EPYC, AMD EPYC 9755).", "search for the step's paths with the learned potential PET-MAD and D3(BJ) (103 atoms): 5,077 s on 16 vCPUs (AMD EPYC).", "searches for saddles and their ends with a learned potential, and not DFT, 3 runs (103 atoms): 27 to 85 s each on one shared H100.", "r²SCAN+rVV10 search for saddles and their ends in our DFT code, with the learned potential PET-MAD choosing the steps (103 atoms): 1,204 s on 16 vCPUs (AMD EPYC).", "rev-vdW-DF2 single point of a molecule in our DFT code, with a search for lower electronic states (2 atoms): 16 s on 8 vCPUs (AMD EPYC).", "RPBE single point of a molecule in our DFT code, with a search for lower electronic states (2 atoms): 8 s on 8 vCPUs (AMD EPYC).", "HSE06-D3(BJ) single point of a molecule in our DFT code, with a search for lower electronic states (2 atoms): 15 s on 8 vCPUs (AMD EPYC).", "ωB97M-V single point of a molecule in our DFT code, with a search for lower electronic states (2 atoms): 40 s on 8 vCPUs (AMD EPYC).", "rev-vdW-DF2 single point in our DFT code, with a search for lower electronic states (103 atoms): 32 s on 16 vCPUs (AMD EPYC).", "RPBE single point in our DFT code, with a search for lower electronic states (103 atoms): 49 s on 16 vCPUs (AMD EPYC).", "HSE06-D3(BJ) single point in our DFT code, with a search for lower electronic states (103 atoms): 18 s on one H100.", "ωB97M-V single point in our DFT code, with a search for lower electronic states (103 atoms): 26 s on one H100.", "rev-vdW-DF2 single points on 4 structures in our DFT code, with a search for lower electronic states (103 atoms): 116 s on 16 vCPUs (AMD EPYC).", "RPBE single points on 4 structures in our DFT code, with a search for lower electronic states (103 atoms): 169 s on 16 vCPUs (Intel Xeon).", "HSE06-D3(BJ) single points on 4 structures in our DFT code, with a search for lower electronic states (103 atoms): 51 s on one H100.", "ωB97M-V single points on 4 structures in our DFT code, with a search for lower electronic states (103 atoms): 123 s on one H100.", "r²SCAN+rVV10 single points on 4 structures in our DFT code, with a search for lower electronic states (103 atoms): 1,492 s on 16 vCPUs (Intel Xeon).", "r²SCAN+rVV10 force constants by finite differences in our DFT code, 5 runs (101 to 103 atoms): 244 to 752 s each on 16 vCPUs (AMD EPYC, Intel Xeon).", "r²SCAN+rVV10 force constants by finite differences in our DFT code (2 atoms): 31 s on 8 vCPUs (AMD EPYC).", "single points of a molecule or a capped cluster in HSE06-D3(BJ), ωB97M-V, r²SCAN+rVV10, in a triple-zeta basis, in our DFT code, 6 runs (2 to 11 atoms): 3 to 10 s each on 8 vCPUs (AMD EPYC).", "CCSD(T) of a molecule or a capped cluster in a triple-zeta basis, with MP2 in a quadruple-zeta one, in our DFT code, 5 runs (9 to 11 atoms): 36 to 62 s each on 16 vCPUs (AMD EPYC 9755, Intel Xeon).", "CCSD(T) of a molecule or a capped cluster in a triple-zeta basis, with MP2 in a quadruple-zeta one, in our DFT code (2 atoms): 3 s on 8 vCPUs (AMD EPYC)."]}